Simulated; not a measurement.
{"formula": "Sn3SeS3", "space_group": "P2_1/m", "property": "optical response and colour of a metal", "method": {"name": "r²SCAN+rVV10", "program": "dft", "known_error": "In our tests on 21 metals, its reflectance near 633 nm missed the measured one by 4 percentage points in the median, but by 19 to 28 in copper, TiN and AuAl₂, and in an earlier test by 38 in VN."}, "notes": ["The spectrum is that of independent particles, without local fields or spin–orbit coupling. The free electrons' damping isn't calculated, but taken as 0.1 eV. The transitions between bands are smeared by 0.1 eV, and their lifetimes, which would smooth peaks and dips, are left out.", "A reflectance is a flat surface's at normal incidence, and the colour is that of its mirror reflection in daylight. They and ε are means over polarisations. The film is free-standing and has that mean ε, and the sunlight is AM1.5G. The sphere is far smaller than the wavelength, and a value for a range is a mean over photon energy.", "Local fields would change ε most for light polarised perpendicular to its layers."], "caution": "Some of these results are doubtful; see the notes after them.", "structure": {"cell": {"a": 9.142, "b": 3.786, "c": 10.773, "beta": 101.72}, "sites": [["Sn", "2e", 0.0626, 0.25, 0.139], ["Sn", "2e", 0.6537, 0.25, 0.6153], ["Sn", "2e", 0.6344, 0.25, 0.1332], ["Se", "2e", 0.7164, 0.25, 0.8657], ["S", "2e", 0.1806, 0.25, 0.7977], ["S", "2e", 0.1585, 0.25, 0.3907], ["S", "2e", 0.5499, 0.25, 0.3775]], "relaxed_in": "r²SCAN+rVV10", "starting_structure": "a calculated one from the Alexandria database"}, "values": {"unscreened_plasma_energy_of_free_electrons_eV": null, "polarisation_of_plasmon_and_onset": "none, as they are those of the mean ε", "lowest_plasmon_eV": null, "interband_onset_eV": null, "reflectance_percent": {"450 nm": 39, "550 nm": 36, "633 nm": 35, "650 nm": 34}, "permittivity_at_633_nm": {"ε1": 14, "ε2": 4.4}, "interband_ε2": {"0.5 eV": 1.9, "0.75 eV": 2.0, "1 eV": 1.4, "1.25 eV": 2.7, "1.5 eV": 3.7, "2 eV": 4.7, "3 eV": 10, "5 eV": 10}, "colour_CIELAB": {"L*": 67, "a*": 0, "b*": -2, "C*": 2}, "sunlight_absorbed_by_an_opaque_piece_percent": 66, "daylight_through_a_10_nm_film_percent": 42, "width_of_hyperbolic_range_eV": 0.0, "absorption_of_a_small_sphere_in_water_um2_per_um3": {"400 to 700 nm": 6.8, "700 to 1350 nm": 1.6}, "mean_interband_ε2_from_800_to_2500_nm": 2.3}, "ground_state": {"method": "r²SCAN+rVV10", "program": "dft", "energy_above_hull_meV_per_atom": 84, "magnetic_order": "none"}, "notes_on_the_results": {"notes": ["In this method it is a semimetal, whose few free carriers depend on how the Fermi level is smeared. Their plasma energy comes out about 0.3 eV (0.4 at 4° from a, 0.3 along b and 0.1 nearly perpendicular to the ab plane), which is too rough to count as a value, and the plasmon gets none either.", "Up to 8 eV, the mean ε₂ of the transitions between bands has a local peak of 13 at 4.3 eV. It is already over 1 at 0.3 eV, the lowest energy that is looked at, so no onset is given.", "At 633 nm, depending on the polarisation, the reflectance runs from 34 to 37%, a contrast of 3 points.", "The absorption of a small sphere of it in water has no strong, clear peak between 0.5 and 5 eV, but rises to 47 μm² per μm³ by 5 eV. The sphere's plasmon needs ε₁ near −3.5 and a small ε₂.", "From 4.59 eV to 5.54 eV, ε₁ is negative for one polarisation and positive for another, and that is the widest of several such stretches. But to count as hyperbolic it has to be larger in size than ε₂ in both, and no such range is 0.05 eV wide. Within that stretch it comes nearest at 5.08 eV, where ε is −1.3 + 9.2i at 21° from c and 1.5 + 11i along b.", "The remaining notes are on the crystal's structure and ground state.", "The crystal's relaxation moved far from the starting structure.", "The ground state's bands, in r²SCAN+rVV10, touch or overlap only slightly, and that functional can close a real gap."]}, "run_times": {"this_property": ["r²SCAN+rVV10 single point with independent-particle optics (14 atoms, 160 k-points, 80-point k-mesh for the optics, 178 bands, k·p interpolation between the k-points): 44 s on 16 vCPUs (AMD EPYC)."]}}